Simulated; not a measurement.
{"formula": "Ba3Au4Ge2", "space_group": "C2/m", "property": "optical response and colour of a metal", "method": {"name": "r²SCAN", "program": "dft", "known_error": "In our tests on 21 metals, its reflectance near 633 nm missed the measured one by 4 percentage points in the median, but by 19 to 28 in copper, TiN and AuAl₂, and in an earlier test by 38 in VN."}, "notes": ["The spectrum is that of independent particles, without local fields or spin–orbit coupling. The free electrons' damping isn't calculated, but taken as 0.1 eV. The transitions between bands are smeared by 0.1 eV, and their lifetimes, which would smooth peaks and dips, are left out.", "A reflectance is a flat surface's at normal incidence, and the colour is that of its mirror reflection in daylight. They and ε are means over polarisations. The film is free-standing and has that mean ε, and the sunlight is AM1.5G. The sphere is far smaller than the wavelength, and a value for a range is a mean over photon energy. The dip is the lowest clear local minimum from 390 to 750 nm, and its place is only rough.", "r²SCAN puts the filled d bands of Au too high, so any transitions from them begin too low, in a true metal by some tenths of an eV.", "The lowest plasmon is taken as the first energy at which ε₁ rises through zero with an ε₂ under 2, or under 5 if that zero is sharp. The strongest peak of energy loss can lie far higher. Over 8 eV ε₁ often grazes zero, so the plasmon can be many eV wide, and another zero could have counted. Its energy hasn't been tested against measurement."], "values": {"unscreened_plasma_energy_of_free_electrons_eV": 2.47, "least_unscreened_plasma_energy_over_polarisations_eV": 0.86, "polarisation_of_plasmon_and_onset": "in the direction in which the crystal conducts best", "lowest_plasmon_eV": 8.42, "interband_onset_eV": null, "reflectance_percent": {"450 nm": 39, "550 nm": 56, "633 nm": 55, "650 nm": 54}, "permittivity_at_633_nm": {"ε1": -4.4, "ε2": 16}, "dip_in_reflectance": {"wavelength_nm": 390, "reflectance_percent": 24}, "interband_ε2": {"0.5 eV": 60, "0.75 eV": 55, "1 eV": 27, "1.25 eV": 15, "1.5 eV": 16, "2 eV": 15, "3 eV": 3.9, "5 eV": 7.2}, "plasmonic_quality_−ε1/ε2_at_633_nm": 0.28, "colour_CIELAB": {"L*": 79, "a*": -5, "b*": 17, "C*": 17}, "sunlight_absorbed_by_an_opaque_piece_percent": 46, "daylight_through_a_10_nm_film_percent": 40, "width_of_hyperbolic_range_eV": 0.24, "absorption_of_a_small_sphere_in_water_um2_per_um3": {"400 to 700 nm": 30, "700 to 1350 nm": 5.8}, "mean_interband_ε2_from_800_to_2500_nm": 34}, "structure": {"cell": {"a": 12.28, "b": 4.582, "c": 9.214, "beta": 99.58}, "sites": [["Ba", "2a", 0, 0, 0], ["Ba", "4i", 0.3309, 0, 0.3316], ["Au", "4i", 0.0564, 0, 0.3802], ["Au", "4i", 0.2841, 0, 0.9302], ["Ge", "4i", 0.3949, 0, 0.7136]], "relaxed_in": "r²SCAN", "starting_structure": "a calculated one from the Alexandria database"}, "ground_state": {"method": "r²SCAN", "program": "dft", "energy_above_hull_meV_per_atom": 41, "magnetic_order": "none"}, "notes_on_the_results": {"notes": ["The free electrons' plasma energy is 2.47 eV (3.6 along b, 2.1 at 30° from c and 0.9 at 39° from a). The plasmon is given for light polarised in the direction in which the crystal conducts best. That polarisation's ε₁ first rises through zero at 1.41 eV, but with an ε₂ of 21 that is too damped to count as a plasmon. The lowest zero that is sharp, or has little loss, is the plasmon at 8.42 eV.", "Up to 8 eV, the mean ε₂ of the transitions between bands has local peaks of 67 at 0.6 eV and 7.4 at 5.2 eV. For light polarised in the direction in which the crystal conducts best, the ε₂ of the transitions between bands is already over 1 at 0.3 eV, the lowest energy that is looked at, so no onset is given. A clear window, in which it stays under 1 just above the plasmon, is looked for only where the plasmon lies under 5 eV.", "At 633 nm, by axis, ε is −9.8 + 21i along b, −7.9 + 14i at 28° from c and 4.4 + 12i at 38° from a. Depending on the polarisation, the reflectance runs from 39 to 65%, a contrast of 25 points by the unrounded values.", "Between 0.5 and 5 eV, a small sphere of it in water absorbs with its most prominent peak at 2.83 eV, where its cross-section for each volume is 50 μm² per μm³ and ε is −3.1 + 3.8i for the polarisation that absorbs most. The sphere's plasmon needs ε₁ near −3.5 and a small ε₂.", "From 1.13 eV to 1.37 eV the crystal is hyperbolic: ε₁ is negative for one polarisation and positive for another, and in both larger in size than ε₂. The loss matters least at 1.24 eV, where ε is −24 + 16i at 29° from c and 11 + 9.6i at 39° from a. Its lower end is set by the positive ε₁, and just beyond it ε is 10 + 10i at 40° from a. Its upper end is set by the positive ε₁, and just beyond it ε is 11 + 12i at 42° from a."]}, "run_times": {"this_property": ["r²SCAN single point with independent-particle optics (9 atoms, 240 k-points, 153 bands, k·p interpolation between the k-points): 3.7 min on 4 vCPUs (AMD EPYC)."]}}